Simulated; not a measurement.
{"material": "amorphous Al₆₃Hf₁₅Zr₁₅Y₇ oxynitride with 40% N", "nominal_atomic_percent": {"Al": 26.53, "Hf": 6.32, "N": 23.16, "O": 34.74, "Y": 2.95, "Zr": 6.32}, "how_its_cells_were_made": "The learned potential PET-MAD-S 1.6 cooled 6 melts of about 97 atoms (starting temperature 3300 to 3800 K) at 72 to 84 K/ps, with its pressure corrected to DFT's, to 45% of their starting temperature, and then to 300 K in a few ps. VASP, in r²SCAN+rVV10 without spin, then relaxed each glass's atoms and volume at 0 K. Springs kept the hot anions from pairing. So fast a quench leaves more disorder than a real glass has, and the composition may really crystallise or unmix.", "cell": "Number 6 of 6. One cell's values scatter about the glass's.", "atoms_in_the_cell": {"Al": 25, "Hf": 6, "N": 22, "O": 33, "Y": 3, "Zr": 6}, "structure": {"method": "A learned potential's quench, last relaxed in r²SCAN+rVV10 by our DFT code.", "cubic_cell_side_angstrom": 10.439, "positions_angstrom": {"Al": [[1.29, 2.61, 0.2], [7.64, 6.02, 1.48], [6.17, 5.37, 3.9], [5.79, 7.79, 8.66], [2.76, 8.46, 7.6], [8.77, 3.68, 2.83], [4.26, 3.14, 2.91], [1.74, 8.16, 2.21], [5.44, 0.68, 2.06], [3.24, 9.05, 4.7], [0.97, 3.43, 7.95], [0.3, 6.32, 7.52], [3.38, 5.89, 3.87], [9.87, 7.53, 10.18], [0.82, 0.11, 5.93], [2.23, 0.74, 2.65], [9.78, 7.75, 4.71], [9.64, 0.88, 1.54], [3.1, 4.98, 0.9], [9.34, 8.18, 2.24], [5.62, 4.97, 9.74], [4.84, 6.7, 6.24], [3.19, 5.59, 8.44], [4.48, 1.43, 4.77], [5.94, 1.76, 9.37]], "Hf": [[0.68, 5.34, 2.65], [8.95, 4.47, 9.77], [3.58, 10.19, 10.25], [3.51, 2.32, 7.98], [6.24, 8.5, 4.01], [5.71, 10.23, 6.82]], "N": [[7.32, 9.68, 5.7], [0.26, 7.23, 3.23], [1.8, 2.23, 6.81], [5.21, 3.36, 8.9], [0.95, 1.23, 1.35], [9.25, 4.93, 1.57], [10.27, 2.85, 9.32], [4.15, 5.16, 6.96], [8.0, 4.04, 7.96], [2.14, 9.52, 3.38], [4.6, 8.25, 7.34], [10.09, 0.37, 7.44], [4.06, 5.97, 10.09], [5.97, 9.39, 2.28], [9.51, 7.03, 6.39], [8.34, 7.56, 0.75], [2.96, 2.12, 3.83], [4.98, 2.1, 6.41], [4.74, 10.08, 5.0], [6.12, 6.53, 2.5], [4.19, 7.38, 4.62], [2.78, 6.36, 2.17]], "O": [[5.53, 1.91, 3.32], [8.24, 7.81, 3.77], [1.97, 4.94, 4.29], [4.63, 0.63, 8.68], [6.18, 1.08, 0.5], [7.06, 4.79, 0.28], [3.73, 0.78, 1.54], [6.28, 6.14, 8.56], [0.4, 1.27, 4.63], [0.34, 4.64, 6.86], [1.51, 4.2, 1.0], [9.11, 0.41, 10.34], [4.19, 3.71, 1.31], [2.37, 4.05, 8.81], [4.61, 4.55, 3.93], [9.06, 9.92, 2.42], [8.66, 2.0, 2.49], [8.56, 2.46, 5.78], [9.99, 9.4, 5.28], [7.15, 8.89, 8.38], [0.44, 8.3, 0.93], [10.12, 6.03, 9.22], [7.09, 1.1, 8.22], [2.17, 9.37, 6.21], [2.21, 9.42, 8.97], [6.42, 5.87, 5.64], [2.34, 1.49, 9.58], [1.98, 6.85, 7.85], [10.15, 4.0, 3.96], [7.53, 4.3, 3.89], [5.23, 8.67, 10.13], [9.96, 8.65, 8.86], [3.04, 8.7, 1.0]], "Y": [[8.71, 4.8, 5.8], [8.69, 0.66, 4.38], [7.34, 9.54, 0.26]], "Zr": [[4.59, 7.44, 1.3], [8.82, 8.96, 7.1], [0.41, 0.06, 9.32], [8.73, 2.06, 7.69], [5.82, 4.01, 6.98], [1.43, 3.01, 4.93]]}}, "density": {"method": "The volume that VASP's r²SCAN+rVV10 gave after the learned potential's quench.", "known_error": "It was 4% from the measured density (root mean square) in 45 oxide glasses and dense films.", "g_per_cm3": 4.96}, "thermal_conductivity": {"method": "Calculated by the harmonic theory of Allen and Feldman, in r²SCAN+rVV10 without spin, by our plane-wave PAW DFT code. That relaxed the cell's atoms again at its volume, to 0.003 eV/Å, and found its force constants by perturbation theory, at 500 eV and Γ. They were interpolated to 4×4×4 wavevectors, with the long-ranged forces of the Born charges. A mode's diffusivity sums its couplings to the others by the heat flux, and we gave that sum's delta function a Gaussian's standard deviation of 1.4 meV, which is four spacings of the lower half of the modes. The modes have Bose–Einstein statistics, and the structure is frozen at every temperature. Anharmonicity, the long free paths of sound waves, any electrons' heat and a film's interfaces are left out.", "known_error": "It usually reads low, and it failed its check on films. For about 55 bulk oxide glasses at room temperature, it gave a median 0.8 of the measured value, and 0.65 to 1.1 for eight in ten. About a quarter of those were measured as diffusivities, which we multiplied by our own heat capacities. For 19 oxide and nitride films the median was 0.8 too, but that range was 0.5 to 1.6, and it predicted the changes between one laboratory's films no better than assuming none. In–Zn and In–Ga–Zn oxides read 0.45 to 0.75, and no oxide of Hf or Zr could be checked. Other temperatures are nearly unchecked, and the cold values can be much lower still, as Si₃N₄'s was at 100 K.", "at_300_k_w_per_m_k": 0.986, "along_x_y_and_z_at_300_k_w_per_m_k": [0.941, 0.971, 1.04], "by_temperature_w_per_m_k": {"100 K": 0.41, "150 K": 0.617, "200 K": 0.778, "250 K": 0.897, "300 K": 0.986, "400 K": 1.1, "500 K": 1.17, "600 K": 1.21}}, "dielectric_response": {"method": "Perturbation theory in r²SCAN+rVV10 by our DFT code, on a shifted 2×2×2 mesh, with the ions' part from the harmonic modes at Γ. One soft mode can dominate that part in a cell.", "known_error": "These weren't themselves checked against measurements. In 356 oxide cells both constants were a median 2% above those of a method in VASP, whose static constant erred by about 25% against measured oxides. That one was 1.6 to 1.8 times too high for five of nine films with much La or Zr, and only 0.4 to 0.6 of the four highest measured constants, those of Nb₂O₅, SrTa₂O₆, LaLuO₃ and a bismuth borate.", "electronic_dielectric_constant": 4.37, "static_dielectric_constant": 15.1, "mean_born_charges_e": {"Al": 2.72, "Hf": 4.46, "N": -2.7, "O": -2.25, "Y": 3.9, "Zr": 4.54}}, "run_times": ["r²SCAN+rVV10 relaxation, perturbation theory with a field and Allen–Feldman sums in our DFT code (95 atoms): 368 s on 16 vCPUs (AMD EPYC)."]}